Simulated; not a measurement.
{"formula": "AlTc3O12", "space_group": "R3c", "property": "spin–orbit splittings at the band edges", "method": {"name": "r²SCAN with spin–orbit coupling", "program": "dft", "known_error": "In our tests on 11 semiconductors with no atom heavier than tellurium, r²SCAN's split-off energies were typically 5% under the measured ones (in Carrier and Wei, arXiv:cond-mat/0403409), while its gaps are usually too narrow, and its spin splittings have had only one test against measurement (Sakano et al., arXiv:1205.3005)."}, "notes": ["The bands, and so the gap, were made self-consistent with spin–orbit coupling, with no atom moved.", "Coordinates of k are in the reciprocal axes of the conventional cell.", "The remaining notes are on the crystal's structure and ground state.", "The gap in r²SCAN is typically 20 to 30% too narrow, by our tests."], "structure": {"cell": {"a": 8.34, "c": 26.735}, "sites": [["Al", "6a", 0, 0, 0], ["Tc", "18b", 0.0106, 0.3055, 0.0903], ["O", "18b", 0.0744, 0.2123, 0.0403], ["O", "18b", 0.1779, 0.4215, 0.4017], ["O", "18b", 0.1898, 0.3907, 0.2931], ["O", "18b", 0.204, 0.4575, 0.1257]], "relaxed_in": "r²SCAN", "starting_structure": "a guess, made by putting other elements into another crystal's structure, and relaxing or resizing it with learned potentials"}, "values": {"r²SCAN_gap_without_the_coupling_eV": 3.65, "r²SCAN_gap_with_the_coupling_eV": 3.65, "valence_top_at": "near k = (0.05, 0.47, 0.99)", "conduction_bottom_at": "Γ", "valence_spin_splitting_meV": 1, "valence_spin_splitting_coefficient_α_eV_Å": "under 0.05", "conduction_spin_splitting_meV": 0, "conduction_spin_splitting_coefficient_α_eV_Å": "under 0.05"}, "ground_state": {"method": "r²SCAN", "program": "dft", "energy_above_hull_meV_per_atom": 0, "magnetic_order": "none"}, "notes_on_the_results": {"notes": ["Without the coupling, neither edge is a threefold level that lies clear of the other bands, so no split-off energy is given.", "Spins at the valence edge: the band's two branches lie within 1 meV of each other. Near the zone-boundary point k = (0, 0.5, 1) they have no splitting that is linear in k, or one with a coefficient under 0.05 eV Å. The fit gives about 0.014, which is too small to be resolved here.", "Spins at the conduction edge: the band's two branches lie within 1 meV of each other. Near Γ they have no splitting that is linear in k, or one with a coefficient under 0.05 eV Å. The fit gives about 0.023, which is too small to be resolved here."]}, "run_times": {"this_property": ["r²SCAN+SOC single point with band energies (32 atoms, 25 k-points, with a search for the band edges over many further k-points): 2.0 min on 16 vCPUs (Intel Xeon)."]}}